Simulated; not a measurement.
{"formula": "K3Pb2CeSe6", "space_group": "C2/m", "property": "Bader charges", "method": {"name": "r²SCAN+rVV10, with Bader's analysis of the density", "program": "our DFT code", "known_error": "In our tests on over 100 crystals, our DFT code's and VASP's mean charges of an element differed by 0.01 e in the median, and by about 0.3 e at most, in perchlorates, where our DFT code's match a calculation with all the electrons."}, "notes": ["A Bader charge is not an oxidation state: in a salt it's usually smaller, and in an alloy it also counts how the atoms share the space.", "Our own script averages the atoms' charges, and gives any maximum of the density on a bond between two like atoms of a non-metal or metalloid to those atoms.", "Electrons between the atoms, as in an electride, count as an atom's unless the density has a maximum there.", "The values leave out spin–orbit coupling.", "The remaining notes are on the crystal's structure and ground state.", "r²SCAN leaves the 4f electron of trivalent Ce at the Fermi level, which can make an insulator a metal. A partly filled 4f shell has several states in r²SCAN, and a calculation can end in one that is up to 0.1 eV per atom above the lowest."], "structure": {"cell": {"a": 7.464, "b": 12.894, "c": 7.964, "beta": 108.1}, "sites": [["K", "2a", 0, 0, 0], ["K", "4g", 0, 0.327, 0], ["Pb", "4h", 0, 0.1656, 0.5], ["Ce", "2d", 0, 0.5, 0.5], ["Se", "4i", 0.2548, 0, 0.7156], ["Se", "8j", 0.2299, 0.3408, 0.7132]], "relaxed_in": "r²SCAN+rVV10", "starting_structure": "a calculated one from the Alexandria database"}, "values": {"mean_charges_e": {"K": 0.8, "Pb": 0.98, "Ce": 1.86, "Se": -1.04}, "mean_basin_volumes_Å3": {"K": 21.7, "Pb": 25.0, "Ce": 19.8, "Se": 38.3}}, "ground_state": {"method": "r²SCAN+rVV10", "program": "our DFT code", "energy_above_hull_meV_per_atom": 29, "magnetic_order": "none"}, "notes_on_the_results": {"notes": ["The remaining notes are on the crystal's structure and ground state.", "The ground state's Fermi level lies about 0.2 eV below a gap of about 0.7 eV, with 1 hole between them for every 12 atoms."]}, "run_times": {"this_property": ["Our DFT code, r²SCAN+rVV10 single point with Bader charges (12 atoms, 256 k-points): 41 s on 16 vCPUs (Intel Xeon)."]}}